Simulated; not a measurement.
{"series": "A molecule breaks one of a surface atom's bonds (the proton's relay: none; the surface: α-cristobalite SiO₂(101) with 4.9 single silanols per nm²; the site: 1; the bond: to *O (a back bond); the atom's end groups: F; the atom's bonds to the solid: 3; the strain, in %: -2)", "what_changes": "the etchant", "about": "These values are gathered from the members' own records, and the series may have further members that aren't given here. A pair of members is compared in the methods that have both. The methods disagree on it if two put it in opposite orders, each by more than any stated margin, and it's otherwise too close to tell if one is within that margin. Signs are counted likewise. A percentage is null where the mean size is within the margin. Agreement between methods doesn't show that they're right.", "quantities": [{"quantity": "the barrier from the lowest earlier minimum on the surface to the saddle, in eV", "methods_and_checks": ["Plane-wave PAW DFT on slabs in VASP 6.6.1, with no zero-point terms. A learned potential proposed the structures, r²SCAN+rVV10 converged them, and any other method is a single point on those. Where 17 saddles from the same search were set against experiments, mostly for small molecules on silicon and metals, r²SCAN+rVV10's energy from the gas was off by 0.38 eV on average (70% of their mean size), and too low in 16. Against seven measured activation energies of eliminations from silanes, halodisilanes and germanes in the gas, r²SCAN+rVV10 with zero-point terms was off by 0.18 eV on average (8%), and missed our mark on the changes between like reactions (0.28 eV off, or about 100% of their mean size). On those molecules ωB97M-V (7%) and CCSD(T) (5%) met our marks. The highest step of one atom's removal didn't predict the measured activation energies of eight whole etches of Si and SiO₂, and missed our mark. Three of those, all by halogens or their atoms, had a stage for which no path to a stable product was found, and the other five were off by 0.8 eV on average (about 80%). These checks, and any counts of repeated searches, are from calculations in our DFT code, another code. The quickest 26 of 28 steps that were searched afresh in both codes had the same sort of outcome, though in one a search found only a part of the path. Their r²SCAN+rVV10 barriers and other energies differed by a mean 0.018 eV (under 2%), and by at most 0.05 eV but for two reaction energies (0.13 and 0.28 eV), whose searches probably found different products. The other 2 weren't compared. RPBE has no dispersion term, so can put a state that dispersion binds, as it does a large adsorbed molecule, far too high. The methods' agreement is therefore also counted without it. A value “on a cluster” is a hybrid's on the slab, corrected to the named method on a cluster that is cut from it, and so isn't independent of that hybrid's."], "members": [{"member": "HF", "note": "Its own record lists a doubt. DFT also followed a path whose top lies 0.10 eV lower. It was passed over for a side reaction or for its product, so there may be an easier way.", "r²SCAN+rVV10": 1.63, "CCSD(T) on a cluster": 1.85, "HSE06-D3(BJ)": 1.73, "rev-vdW-DF2": 1.59, "RPBE": 1.72, "ωB97M-V on a cluster": 1.73}, {"member": "H₂O", "note": "Its own record lists a doubt.", "r²SCAN+rVV10": 1.77, "CCSD(T) on a cluster": 2.01, "HSE06-D3(BJ)": 1.86, "rev-vdW-DF2": 1.7, "RPBE": 1.92, "ωB97M-V on a cluster": 1.88}], "agreement": {"margin": 0.03, "all methods but CCSD(T) on a cluster and RPBE and ωB97M-V on a cluster": {"on_each_member's_sign": {"agree": 2, "disagree": 0}, "on_each_pair's_order": {"agree": 1, "disagree": 0}}, "all methods": {"on_each_member's_sign": {"agree": 2, "disagree": 0}, "on_each_pair's_order": {"agree": 1, "disagree": 0}}, "HSE06-D3(BJ) against r²SCAN+rVV10": {"on_each_member's_sign": {"agree": 2, "disagree": 0}, "on_each_pair's_order": {"agree": 1, "disagree": 0}, "mean_difference": 0.095, "mean_absolute_difference_as_percent_of_the_mean_size": 5.6, "mean_absolute_difference_in_changes_between_members_as_percent_of_their_mean_size": 7.1}, "rev-vdW-DF2 against r²SCAN+rVV10": {"on_each_member's_sign": {"agree": 2, "disagree": 0}, "on_each_pair's_order": {"agree": 1, "disagree": 0}, "mean_difference": -0.055, "mean_absolute_difference_as_percent_of_the_mean_size": 3.2, "mean_absolute_difference_in_changes_between_members_as_percent_of_their_mean_size": 21.4}, "CCSD(T) on a cluster against r²SCAN+rVV10": {"on_each_member's_sign": {"agree": 2, "disagree": 0}, "on_each_pair's_order": {"agree": 1, "disagree": 0}, "mean_difference": 0.23, "mean_absolute_difference_as_percent_of_the_mean_size": 13.5, "mean_absolute_difference_in_changes_between_members_as_percent_of_their_mean_size": 14.3}, "RPBE against r²SCAN+rVV10": {"on_each_member's_sign": {"agree": 2, "disagree": 0}, "on_each_pair's_order": {"agree": 1, "disagree": 0}, "mean_difference": 0.12, "mean_absolute_difference_as_percent_of_the_mean_size": 7.1, "mean_absolute_difference_in_changes_between_members_as_percent_of_their_mean_size": 42.9}, "ωB97M-V on a cluster against r²SCAN+rVV10": {"on_each_member's_sign": {"agree": 2, "disagree": 0}, "on_each_pair's_order": {"agree": 1, "disagree": 0}, "mean_difference": 0.105, "mean_absolute_difference_as_percent_of_the_mean_size": 6.2, "mean_absolute_difference_in_changes_between_members_as_percent_of_their_mean_size": 7.1}}}, {"quantity": "the largest rise on the whole way from the reactants to the products, any desorption included, in eV", "methods_and_checks": ["Plane-wave PAW DFT on slabs in VASP 6.6.1, with no zero-point terms. A learned potential proposed the structures, r²SCAN+rVV10 converged them, and any other method is a single point on those. Where 17 saddles from the same search were set against experiments, mostly for small molecules on silicon and metals, r²SCAN+rVV10's energy from the gas was off by 0.38 eV on average (70% of their mean size), and too low in 16. Against seven measured activation energies of eliminations from silanes, halodisilanes and germanes in the gas, r²SCAN+rVV10 with zero-point terms was off by 0.18 eV on average (8%), and missed our mark on the changes between like reactions (0.28 eV off, or about 100% of their mean size). On those molecules ωB97M-V (7%) and CCSD(T) (5%) met our marks. The highest step of one atom's removal didn't predict the measured activation energies of eight whole etches of Si and SiO₂, and missed our mark. Three of those, all by halogens or their atoms, had a stage for which no path to a stable product was found, and the other five were off by 0.8 eV on average (about 80%). These checks, and any counts of repeated searches, are from calculations in our DFT code, another code. The quickest 26 of 28 steps that were searched afresh in both codes had the same sort of outcome, though in one a search found only a part of the path. Their r²SCAN+rVV10 barriers and other energies differed by a mean 0.018 eV (under 2%), and by at most 0.05 eV but for two reaction energies (0.13 and 0.28 eV), whose searches probably found different products. The other 2 weren't compared. RPBE has no dispersion term, so can put a state that dispersion binds, as it does a large adsorbed molecule, far too high. The methods' agreement is therefore also counted without it. A value “on a cluster” is a hybrid's on the slab, corrected to the named method on a cluster that is cut from it, and so isn't independent of that hybrid's."], "members": [{"member": "HF", "note": "Its own record lists a doubt.", "r²SCAN+rVV10": 1.63, "CCSD(T) on a cluster": 1.85, "HSE06-D3(BJ)": 1.73, "rev-vdW-DF2": 1.59, "RPBE": 1.72, "ωB97M-V on a cluster": 1.73}, {"member": "H₂O", "note": "Its own record lists a doubt.", "r²SCAN+rVV10": 1.77, "CCSD(T) on a cluster": 2.01, "HSE06-D3(BJ)": 1.86, "rev-vdW-DF2": 1.7, "RPBE": 1.92, "ωB97M-V on a cluster": 1.88}], "agreement": {"margin": 0.03, "all methods but CCSD(T) on a cluster and RPBE and ωB97M-V on a cluster": {"on_each_member's_sign": {"agree": 2, "disagree": 0}, "on_each_pair's_order": {"agree": 1, "disagree": 0}}, "all methods": {"on_each_member's_sign": {"agree": 2, "disagree": 0}, "on_each_pair's_order": {"agree": 1, "disagree": 0}}, "HSE06-D3(BJ) against r²SCAN+rVV10": {"on_each_member's_sign": {"agree": 2, "disagree": 0}, "on_each_pair's_order": {"agree": 1, "disagree": 0}, "mean_difference": 0.095, "mean_absolute_difference_as_percent_of_the_mean_size": 5.6, "mean_absolute_difference_in_changes_between_members_as_percent_of_their_mean_size": 7.1}, "rev-vdW-DF2 against r²SCAN+rVV10": {"on_each_member's_sign": {"agree": 2, "disagree": 0}, "on_each_pair's_order": {"agree": 1, "disagree": 0}, "mean_difference": -0.055, "mean_absolute_difference_as_percent_of_the_mean_size": 3.2, "mean_absolute_difference_in_changes_between_members_as_percent_of_their_mean_size": 21.4}, "CCSD(T) on a cluster against r²SCAN+rVV10": {"on_each_member's_sign": {"agree": 2, "disagree": 0}, "on_each_pair's_order": {"agree": 1, "disagree": 0}, "mean_difference": 0.23, "mean_absolute_difference_as_percent_of_the_mean_size": 13.5, "mean_absolute_difference_in_changes_between_members_as_percent_of_their_mean_size": 14.3}, "RPBE against r²SCAN+rVV10": {"on_each_member's_sign": {"agree": 2, "disagree": 0}, "on_each_pair's_order": {"agree": 1, "disagree": 0}, "mean_difference": 0.12, "mean_absolute_difference_as_percent_of_the_mean_size": 7.1, "mean_absolute_difference_in_changes_between_members_as_percent_of_their_mean_size": 42.9}, "ωB97M-V on a cluster against r²SCAN+rVV10": {"on_each_member's_sign": {"agree": 2, "disagree": 0}, "on_each_pair's_order": {"agree": 1, "disagree": 0}, "mean_difference": 0.105, "mean_absolute_difference_as_percent_of_the_mean_size": 6.2, "mean_absolute_difference_in_changes_between_members_as_percent_of_their_mean_size": 7.1}}}, {"quantity": "the saddle's energy from the gas, in eV", "methods_and_checks": ["Plane-wave PAW DFT on slabs in VASP 6.6.1, with no zero-point terms. A learned potential proposed the structures, r²SCAN+rVV10 converged them, and any other method is a single point on those. Where 17 saddles from the same search were set against experiments, mostly for small molecules on silicon and metals, r²SCAN+rVV10's energy from the gas was off by 0.38 eV on average (70% of their mean size), and too low in 16. Against seven measured activation energies of eliminations from silanes, halodisilanes and germanes in the gas, r²SCAN+rVV10 with zero-point terms was off by 0.18 eV on average (8%), and missed our mark on the changes between like reactions (0.28 eV off, or about 100% of their mean size). On those molecules ωB97M-V (7%) and CCSD(T) (5%) met our marks. The highest step of one atom's removal didn't predict the measured activation energies of eight whole etches of Si and SiO₂, and missed our mark. Three of those, all by halogens or their atoms, had a stage for which no path to a stable product was found, and the other five were off by 0.8 eV on average (about 80%). These checks, and any counts of repeated searches, are from calculations in our DFT code, another code. The quickest 26 of 28 steps that were searched afresh in both codes had the same sort of outcome, though in one a search found only a part of the path. Their r²SCAN+rVV10 barriers and other energies differed by a mean 0.018 eV (under 2%), and by at most 0.05 eV but for two reaction energies (0.13 and 0.28 eV), whose searches probably found different products. The other 2 weren't compared. RPBE has no dispersion term, so can put a state that dispersion binds, as it does a large adsorbed molecule, far too high. The methods' agreement is therefore also counted without it. A value “on a cluster” is a hybrid's on the slab, corrected to the named method on a cluster that is cut from it, and so isn't independent of that hybrid's."], "members": [{"member": "HF", "note": "Its own record lists a doubt.", "r²SCAN+rVV10": 0.94, "CCSD(T) on a cluster": 1.23, "HSE06-D3(BJ)": 1.1, "rev-vdW-DF2": 0.95, "RPBE": 1.35, "ωB97M-V on a cluster": 1.1}, {"member": "H₂O", "note": "Its own record lists a doubt.", "r²SCAN+rVV10": 1.06, "CCSD(T) on a cluster": 1.36, "HSE06-D3(BJ)": 1.19, "rev-vdW-DF2": 1.04, "RPBE": 1.56, "ωB97M-V on a cluster": 1.23}], "agreement": {"margin": 0.03, "all methods but CCSD(T) on a cluster and RPBE and ωB97M-V on a cluster": {"on_each_member's_sign": {"agree": 2, "disagree": 0}, "on_each_pair's_order": {"agree": 1, "disagree": 0}}, "all methods": {"on_each_member's_sign": {"agree": 2, "disagree": 0}, "on_each_pair's_order": {"agree": 1, "disagree": 0}}, "HSE06-D3(BJ) against r²SCAN+rVV10": {"on_each_member's_sign": {"agree": 2, "disagree": 0}, "on_each_pair's_order": {"agree": 1, "disagree": 0}, "mean_difference": 0.145, "mean_absolute_difference_as_percent_of_the_mean_size": 14.5, "mean_absolute_difference_in_changes_between_members_as_percent_of_their_mean_size": 25.0}, "rev-vdW-DF2 against r²SCAN+rVV10": {"on_each_member's_sign": {"agree": 2, "disagree": 0}, "on_each_pair's_order": {"agree": 1, "disagree": 0}, "mean_difference": -0.005, "mean_absolute_difference_as_percent_of_the_mean_size": 1.5, "mean_absolute_difference_in_changes_between_members_as_percent_of_their_mean_size": 25.0}, "CCSD(T) on a cluster against r²SCAN+rVV10": {"on_each_member's_sign": {"agree": 2, "disagree": 0}, "on_each_pair's_order": {"agree": 1, "disagree": 0}, "mean_difference": 0.295, "mean_absolute_difference_as_percent_of_the_mean_size": 29.5, "mean_absolute_difference_in_changes_between_members_as_percent_of_their_mean_size": 8.3}, "RPBE against r²SCAN+rVV10": {"on_each_member's_sign": {"agree": 2, "disagree": 0}, "on_each_pair's_order": {"agree": 1, "disagree": 0}, "mean_difference": 0.455, "mean_absolute_difference_as_percent_of_the_mean_size": 45.5, "mean_absolute_difference_in_changes_between_members_as_percent_of_their_mean_size": 75.0}, "ωB97M-V on a cluster against r²SCAN+rVV10": {"on_each_member's_sign": {"agree": 2, "disagree": 0}, "on_each_pair's_order": {"agree": 1, "disagree": 0}, "mean_difference": 0.165, "mean_absolute_difference_as_percent_of_the_mean_size": 16.5, "mean_absolute_difference_in_changes_between_members_as_percent_of_their_mean_size": 8.3}}}, {"quantity": "the adsorption energy, in eV", "methods_and_checks": ["Plane-wave PAW DFT on slabs in VASP 6.6.1, with no zero-point terms. A learned potential proposed the structures, r²SCAN+rVV10 converged them, and any other method is a single point on those. Where 17 saddles from the same search were set against experiments, mostly for small molecules on silicon and metals, r²SCAN+rVV10's energy from the gas was off by 0.38 eV on average (70% of their mean size), and too low in 16. Against seven measured activation energies of eliminations from silanes, halodisilanes and germanes in the gas, r²SCAN+rVV10 with zero-point terms was off by 0.18 eV on average (8%), and missed our mark on the changes between like reactions (0.28 eV off, or about 100% of their mean size). On those molecules ωB97M-V (7%) and CCSD(T) (5%) met our marks. The highest step of one atom's removal didn't predict the measured activation energies of eight whole etches of Si and SiO₂, and missed our mark. Three of those, all by halogens or their atoms, had a stage for which no path to a stable product was found, and the other five were off by 0.8 eV on average (about 80%). These checks, and any counts of repeated searches, are from calculations in our DFT code, another code. The quickest 26 of 28 steps that were searched afresh in both codes had the same sort of outcome, though in one a search found only a part of the path. Their r²SCAN+rVV10 barriers and other energies differed by a mean 0.018 eV (under 2%), and by at most 0.05 eV but for two reaction energies (0.13 and 0.28 eV), whose searches probably found different products. The other 2 weren't compared. RPBE has no dispersion term, so can put a state that dispersion binds, as it does a large adsorbed molecule, far too high. The methods' agreement is therefore also counted without it. A value “on a cluster” is a hybrid's on the slab, corrected to the named method on a cluster that is cut from it, and so isn't independent of that hybrid's."], "members": [{"member": "HF", "note": "Its own record lists a doubt.", "r²SCAN+rVV10": -0.69, "CCSD(T) on a cluster": -0.62, "HSE06-D3(BJ)": -0.63, "rev-vdW-DF2": -0.64, "RPBE": -0.37, "ωB97M-V on a cluster": -0.63}, {"member": "H₂O", "note": "Its own record lists a doubt.", "r²SCAN+rVV10": -0.71, "CCSD(T) on a cluster": -0.65, "HSE06-D3(BJ)": -0.66, "rev-vdW-DF2": -0.66, "RPBE": -0.35, "ωB97M-V on a cluster": -0.66}], "agreement": {"margin": 0.03, "all methods but CCSD(T) on a cluster and RPBE and ωB97M-V on a cluster": {"on_each_member's_sign": {"agree": 2, "disagree": 0}, "on_each_pair's_order": {"agree": 0, "disagree": 0, "too_close_to_tell": 1}}, "all methods": {"on_each_member's_sign": {"agree": 2, "disagree": 0}, "on_each_pair's_order": {"agree": 0, "disagree": 0, "too_close_to_tell": 1}}, "HSE06-D3(BJ) against r²SCAN+rVV10": {"on_each_member's_sign": {"agree": 2, "disagree": 0}, "on_each_pair's_order": {"agree": 0, "disagree": 0, "too_close_to_tell": 1}, "mean_difference": 0.055, "mean_absolute_difference_as_percent_of_the_mean_size": 7.9, "mean_absolute_difference_in_changes_between_members_as_percent_of_their_mean_size": null}, "rev-vdW-DF2 against r²SCAN+rVV10": {"on_each_member's_sign": {"agree": 2, "disagree": 0}, "on_each_pair's_order": {"agree": 0, "disagree": 0, "too_close_to_tell": 1}, "mean_difference": 0.05, "mean_absolute_difference_as_percent_of_the_mean_size": 7.1, "mean_absolute_difference_in_changes_between_members_as_percent_of_their_mean_size": null}, "CCSD(T) on a cluster against r²SCAN+rVV10": {"on_each_member's_sign": {"agree": 2, "disagree": 0}, "on_each_pair's_order": {"agree": 0, "disagree": 0, "too_close_to_tell": 1}, "mean_difference": 0.065, "mean_absolute_difference_as_percent_of_the_mean_size": 9.3, "mean_absolute_difference_in_changes_between_members_as_percent_of_their_mean_size": null}, "RPBE against r²SCAN+rVV10": {"on_each_member's_sign": {"agree": 2, "disagree": 0}, "on_each_pair's_order": {"agree": 0, "disagree": 0, "too_close_to_tell": 1}, "mean_difference": 0.34, "mean_absolute_difference_as_percent_of_the_mean_size": 48.6, "mean_absolute_difference_in_changes_between_members_as_percent_of_their_mean_size": null}, "ωB97M-V on a cluster against r²SCAN+rVV10": {"on_each_member's_sign": {"agree": 2, "disagree": 0}, "on_each_pair's_order": {"agree": 0, "disagree": 0, "too_close_to_tell": 1}, "mean_difference": 0.055, "mean_absolute_difference_as_percent_of_the_mean_size": 7.9, "mean_absolute_difference_in_changes_between_members_as_percent_of_their_mean_size": null}}}, {"quantity": "the reaction energy, in eV", "methods_and_checks": ["Plane-wave PAW DFT on slabs in VASP 6.6.1, with no zero-point terms. A learned potential proposed the structures, r²SCAN+rVV10 converged them, and any other method is a single point on those. Where 17 saddles from the same search were set against experiments, mostly for small molecules on silicon and metals, r²SCAN+rVV10's energy from the gas was off by 0.38 eV on average (70% of their mean size), and too low in 16. Against seven measured activation energies of eliminations from silanes, halodisilanes and germanes in the gas, r²SCAN+rVV10 with zero-point terms was off by 0.18 eV on average (8%), and missed our mark on the changes between like reactions (0.28 eV off, or about 100% of their mean size). On those molecules ωB97M-V (7%) and CCSD(T) (5%) met our marks. The highest step of one atom's removal didn't predict the measured activation energies of eight whole etches of Si and SiO₂, and missed our mark. Three of those, all by halogens or their atoms, had a stage for which no path to a stable product was found, and the other five were off by 0.8 eV on average (about 80%). These checks, and any counts of repeated searches, are from calculations in our DFT code, another code. The quickest 26 of 28 steps that were searched afresh in both codes had the same sort of outcome, though in one a search found only a part of the path. Their r²SCAN+rVV10 barriers and other energies differed by a mean 0.018 eV (under 2%), and by at most 0.05 eV but for two reaction energies (0.13 and 0.28 eV), whose searches probably found different products. The other 2 weren't compared. RPBE has no dispersion term, so can put a state that dispersion binds, as it does a large adsorbed molecule, far too high. The methods' agreement is therefore also counted without it. A value “on a cluster” is a hybrid's on the slab, corrected to the named method on a cluster that is cut from it, and so isn't independent of that hybrid's."], "members": [{"member": "HF", "note": "Its own record lists a doubt. It's to the lowest product found, which is at another bond or site than the path. The path's own is +0.10 eV in r²SCAN+rVV10.", "r²SCAN+rVV10": -0.49, "HSE06-D3(BJ)": -0.31, "rev-vdW-DF2": -0.39, "RPBE": -0.07}, {"member": "H₂O", "note": "Its own record lists a doubt. It's to the lowest product found. The path's own is -0.08 eV in r²SCAN+rVV10.", "r²SCAN+rVV10": -0.28, "HSE06-D3(BJ)": -0.14, "rev-vdW-DF2": -0.22, "RPBE": 0.25}], "agreement": {"margin": 0.03, "all methods but RPBE": {"on_each_member's_sign": {"agree": 2, "disagree": 0}, "on_each_pair's_order": {"agree": 1, "disagree": 0}}, "all methods": {"on_each_member's_sign": {"agree": 1, "disagree": 1}, "on_each_pair's_order": {"agree": 1, "disagree": 0}}, "HSE06-D3(BJ) against r²SCAN+rVV10": {"on_each_member's_sign": {"agree": 2, "disagree": 0}, "on_each_pair's_order": {"agree": 1, "disagree": 0}, "mean_difference": 0.16, "mean_absolute_difference_as_percent_of_the_mean_size": 41.6, "mean_absolute_difference_in_changes_between_members_as_percent_of_their_mean_size": 19.0}, "rev-vdW-DF2 against r²SCAN+rVV10": {"on_each_member's_sign": {"agree": 2, "disagree": 0}, "on_each_pair's_order": {"agree": 1, "disagree": 0}, "mean_difference": 0.08, "mean_absolute_difference_as_percent_of_the_mean_size": 20.8, "mean_absolute_difference_in_changes_between_members_as_percent_of_their_mean_size": 19.0}, "RPBE against r²SCAN+rVV10": {"on_each_member's_sign": {"agree": 1, "disagree": 1}, "on_each_pair's_order": {"agree": 1, "disagree": 0}, "mean_difference": 0.475, "mean_absolute_difference_as_percent_of_the_mean_size": 123.4, "mean_absolute_difference_in_changes_between_members_as_percent_of_their_mean_size": 52.4}}}]}